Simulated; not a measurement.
{"formula": "MnWO4", "space_group": "C2/c", "property": "band gap", "method": {"name": "HSE06, without phonons or spin–orbit coupling, but for the values that name the coupling", "program": "dft", "known_error": "In our tests on 44 magnetic insulators of 3d metals, HSE06 missed the measured gap, mostly an edge of absorption, by 0.7 eV on average, and was usually too wide."}, "notes": ["Whether the gap is direct is judged in the zone of the magnetic cell, which is twice as large as the crystal's primitive cell and folds its bands.", "Excitations within a partly filled d shell can absorb light far below this gap.", "That is with the moments along c, and is only an estimate, since a magnet's band edges may be other states in the two methods.", "The remaining notes are on the crystal's structure and ground state.", "r²SCAN+U can choose the wrong magnetic order, or give one to a crystal that really has none."], "caution": "The crystal's structure or ground state is in some doubt; see the notes after the results.", "values": {"band_gap_eV": 3.28, "gap_type": "indirect", "least_direct_gap_eV": 3.34, "band_gap_with_spin_orbit_eV": 3.24, "sizes_of_the_largest_moments_within_atomic_spheres_μB": {"Mn": 4.14}}, "measured": ["Measured on MnWO4 (wolframite, monoclinic P2/c): ordered moment 4.5 μB (for Mn, 9 K, neutron diffraction).", "Measured on MnWO4 (P2/c): ordered moment 4.42 μB (for Mn)."], "structure": {"cell": {"a": 11, "b": 5.729, "c": 4.93, "beta": 113.23}, "sites": [["Mn", "4c", 0.25, 0.25, 0], ["W", "4e", 0, 0.1915, 0.25], ["O", "8f", 0.1017, 0.0973, 0.6478], ["O", "8f", 0.1228, 0.3764, 0.2141]], "relaxed_in": "r²SCAN+U (U = 1.7 eV on Mn and 3 eV on W)", "starting_structure": "a calculated one from the Open Quantum Materials Database"}, "ground_state": {"method": "r²SCAN+U", "program": "dft", "energy_above_hull_meV_per_atom": 66, "band_gap_eV": 2.48, "band_gap_with_spin_orbit_eV": 2.44, "magnetic_order": "antiferromagnetic"}, "notes_on_the_results": {"notes": ["The gap with spin–orbit coupling is HSE06's, less the 0.04 eV that the coupling takes from the gap in r²SCAN+U on this structure.", "The remaining notes are on the crystal's structure and ground state.", "The crystal lies 66 meV per atom above another structure of this formula, a measured one (COD 9013908) in space group P2/c."]}, "run_times": {"this_property": ["HSE06 single point with band energies (24 atoms, 30 k-points, bands at 9 k-points, spin-polarised): 61 s on 16 vCPUs (AMD EPYC)."]}}